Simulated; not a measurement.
{"formula": "C4H4N8O2", "space_group": "P2_1/c", "property": "electric field gradients and quadrupole couplings", "method": {"name": "r²SCAN+rVV10", "program": "dft", "known_error": "In our tests on 74 crystals, 83 quadrupole couplings of various elements lay typically 10% from the measured ones, and within 25% four times in five, though small ones can be far off."}, "notes": ["The gradients are for atoms at rest. Vzz is the tensor's principal value of largest size. A coupling is the size of eQVzz/h, for the isotope's tabulated quadrupole moment Q (Stone, IAEA, INDC(NDS)-0833, 2021). A site's number counts its element's sites in the structure's order.", "Our tests had no ²H, and no ¹⁴N in a molecule. Where water or a CH₃, NH₃ or NH₄ group turns, a measured coupling is an average, and can be far smaller.", "The remaining notes are on the crystal's structure and ground state.", "In a crystal of molecules, the gap in r²SCAN+rVV10 was typically 35 to 45% narrower than by G₀W₀ in our tests."], "structure": {"cell": {"a": 7.575, "b": 6.288, "c": 7.656, "beta": 108.13}, "sites": [["C", "4e", 0.2151, 0.1411, 0.1578], ["C", "4e", 0.2774, 0.706, 0.6208], ["H", "4e", 0.0051, 0.0486, 0.2706], ["H", "4e", 0.3381, 0.6527, 0.0845], ["O", "4e", 0.2179, 0.1652, 0.6558], ["N", "4e", 0.1074, 0.0039, 0.2171], ["N", "4e", 0.1448, 0.7052, 0.694], ["N", "4e", 0.3281, -0.0008, 0.0958], ["N", "4e", 0.4588, 0.0744, 0.0251]], "relaxed_in": "r²SCAN+rVV10", "starting_structure": "a measured one from the Crystallography Open Database"}, "values": {"sites": {"C1": {"Vzz_1e21_V_per_m2": -1.8, "asymmetry": 0.52}, "C2": {"Vzz_1e21_V_per_m2": -2.65, "asymmetry": 0.27}, "H1": {"Vzz_1e21_V_per_m2": 3.01, "asymmetry": 0.15, "isotope": "2H", "quadrupole_coupling_size_MHz": 0.208, "highest_NQR_line_MHz": 0.164}, "H2": {"Vzz_1e21_V_per_m2": 2.9, "asymmetry": 0.06, "isotope": "2H", "quadrupole_coupling_size_MHz": 0.2, "highest_NQR_line_MHz": 0.153}, "O": {"Vzz_1e21_V_per_m2": -12.0, "asymmetry": 0.76, "isotope": "17O", "quadrupole_coupling_size_MHz": 7.4, "highest_NQR_line_MHz": 2.04}, "N1": {"Vzz_1e21_V_per_m2": -8.23, "asymmetry": 0.76, "Vzz_axis": "at 89° to the line to its nearest atom, an H", "isotope": "14N", "quadrupole_coupling_size_MHz": 4.07, "highest_NQR_line_MHz": 3.83}, "N2": {"Vzz_1e21_V_per_m2": -8.71, "asymmetry": 0.73, "Vzz_axis": "at 36° to its shortest bond (to C)", "isotope": "14N", "quadrupole_coupling_size_MHz": 4.3, "highest_NQR_line_MHz": 4.01}, "N3": {"Vzz_1e21_V_per_m2": -7.68, "asymmetry": 0.67, "Vzz_axis": "at 90° to its shortest bond (to N)", "isotope": "14N", "quadrupole_coupling_size_MHz": 3.79, "highest_NQR_line_MHz": 3.48}, "N4": {"Vzz_1e21_V_per_m2": -9.55, "asymmetry": 0.48, "Vzz_axis": "along b", "isotope": "14N", "quadrupole_coupling_size_MHz": 4.72, "highest_NQR_line_MHz": 4.1}}}, "ground_state": {"method": "r²SCAN+rVV10", "program": "dft", "energy_above_hull_meV_per_atom": 351, "magnetic_order": "none"}, "notes_on_the_results": {"notes": ["By Löwdin's projections, N1's p orbital along the axis of Vzz holds 1.58 electrons, and the two across it 1.18 each on average; N2's p orbital along the axis of Vzz holds 1.52 electrons, and the two across it 1.11 each on average; N4's p orbital along the axis of Vzz holds 1.46 electrons, and the two across it 1.04 each on average. These counts move charge from anions to cations, so they compare only between sites with like neighbours, and to about 0.03 electron. In our tests such counts followed large changes of a gradient, but not always those of about 10%."]}, "run_times": {"this_property": ["r²SCAN+rVV10 single point with electric field gradients (36 atoms, 120 k-points): 13 s on 16 vCPUs (AMD EPYC).", "r²SCAN+rVV10 single point (36 atoms, 120 k-points): 21 s on 16 vCPUs (AMD EPYC).", "Together these used 9.1 vCPU-minutes."]}}